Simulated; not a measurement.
{"formula": "Ag2Br4Cl", "space_group": "C2/m", "property": "relaxed structure and formation energy", "method": {"name": "r²SCAN+rVV10", "program": "dft"}, "notes": ["The hull is built from a list of measured and predicted phases of these elements, in the same method. Most of those were relaxed by a learned potential and then loosely by DFT, which in a few left the potential's cell as it was.", "In our tests the cohesive energies of 22 transition metals missed by 0.4 eV per atom on average, and a compound carries its elements' errors in proportion.", "A label such as Ag1 counts that element's sites, in the structure's order.", "The formation energy is relative to fcc Ag, solid Br₂ and Cl₂ molecules."], "caution": "Some of these results are doubtful; see the notes after them.", "values": {"formation_energy_eV_per_atom": -0.295, "energy_above_hull_meV_per_atom": 37, "cohesive_energy_eV_per_atom": 2.23, "band_gap_eV": 0.0, "states_at_fermi_level_per_eV_per_atom": 0.26, "unenhanced_sommerfeld_coefficient_mJ_per_K2_per_mol_of_atoms": 0.62, "density_g_per_cm3": 4.91, "volume_Å3_per_atom": 27.57, "magnetic_order": "none", "dimensions_of_bonding": 3, "is_polar": false, "nearest_neighbours_Å": {"Br–Br": 2.47, "Br–Cl": 2.5, "Ag–Br": 2.52, "Ag–Cl": 2.56}, "neighbours": {"Ag1": "2 Cl at 2.56 Å (180° apart) and 4 Br at 2.96 Å [AgCl₂Br₄ octahedron, angles 75 to 105°]", "Ag2": "6 Br (4 at 2.52 and 2 at 3.50 Å) [AgBr₄ square]", "Ag3": "4 Br (2 at 2.73 and 2 at 2.79 Å) and 2 Cl at 2.75 Å [AgBr₄Cl₂ octahedron, angles 81 to 99°]", "Br1": "1 Br at 2.47 Å, 1 Cl at 2.50 Å (Br–Br–Cl 177°) and 1 Ag at 3.50 Å", "Br2": "1 Br at 2.47 Å and 2 Ag at 2.79 Å", "Br3": "3 Ag (1 at 2.52, 1 at 2.73 and 1 at 2.96 Å)", "Cl": "1 Br at 2.50 Å and 3 Ag (1 at 2.56 and 2 at 2.75 Å)"}, "shortest_distances_of_other_pairs_Å": {"Ag–Ag": 3.84}, "lowest_mixture_of_other_formulas": [{"formula": "Ag3Br2Cl2", "space_group": "P-1", "share_of_atoms": 0.5, "formation_energy_eV_per_atom": -0.531, "structure_is_from": "OQMD"}, {"formula": "Br2", "share_of_atoms": 0.333}, {"formula": "Ag3Br4", "space_group": "C2/m", "share_of_atoms": 0.167, "formation_energy_eV_per_atom": -0.397, "structure_is_by_analogy": true}], "energy_above_that_mixture_meV_per_atom": 37}, "structure": {"cell": {"a": 13.166, "b": 7.946, "c": 7.85, "beta": 109.96}, "sites": [["Ag", "2a", 0, 0, 0], ["Ag", "2c", 0, 0, 0.5], ["Ag", "4e", 0.25, 0.25, 0], ["Br", "4i", 0.2728, 0, 0.5396], ["Br", "4i", 0.3545, 0, 0.8735], ["Br", "8j", 0.0502, 0.2265, 0.74], ["Cl", "4i", 0.1999, 0, 0.2003]], "relaxed_in": "r²SCAN+rVV10", "before_relaxation": {"source": "a calculated one from the Alexandria database", "space_group": "P-1", "cell": {"a": 8.019, "b": 8.133, "c": 8.28, "alpha": 64.77, "beta": 68.3, "gamma": 69.37}, "sites": [["Ag", "1a", 0, 0, 0], ["Ag", "1b", 0, 0, 0.5], ["Ag", "1c", 0, 0.5, 0], ["Ag", "1d", 0.5, 0, 0], ["Br", "2i", 0.1059, 0.3386, 0.3366], ["Br", "2i", 0.2423, 0.2428, 0.8424], ["Br", "2i", 0.2529, 0.8318, 0.2652], ["Br", "2i", 0.4531, 0.2701, 0.2651], ["Cl", "2i", 0.2109, 0.7862, 0.7979]]}}, "notes_on_the_results": {"notes": ["DFT reaches this structure both by itself and after a learned potential has taken the relaxation's first steps. No distortion of lower symmetry was looked for, except any that an order of spins or orbitals brings, so the crystal may be unstable against one.", "The states at the Fermi level are averaged over about 0.1 eV. Its bands overlap so little that this average may be what gives it most of them, so they and the Sommerfeld coefficient are only rough.", "The crystal's relaxation began in space group P-1 with 14 atoms in the primitive cell, and ended within 0.03 Å of the higher symmetry of space group C2/m.", "No other structure of this formula was found to lie lower.", "No lower state came from starting with parallel or opposed spins.", "It has no gap, as the valence and conduction bands overlap, by at least 0.07 eV.", "By the formula's charges, there are holes on its Ag or its anions, which r²SCAN+rVV10 may spread too far. So the real crystal may have moments or a gap, as most other salts with such holes do in our calculations."], "on_the_method": {"known_error": "On compounds with a large volume per atom in our tests, it missed measured formation enthalpies by 0.06 eV per atom and volumes by 1.7% on average. Its competing phases and elements may have used any of our builds. Put on one zero, their energies agreed within 0.13 meV per atom in nine of ten, but about one magnetic run in fifty ended in another state."}}, "run_times": {"relaxation_and_ground_state": ["The learned potential PET-MAD, first guess at the structure, which DFT may not use (14 atoms): 8 s on 4 vCPUs (Intel Xeon).", "r²SCAN+rVV10 single point, 17 runs: from 5 s (14 atoms, 4×4×4 k-mesh, light settings) to 26 s (28 atoms, 24 k-points, spin-polarised, light settings) on 16 vCPUs (Intel Xeon), summing to 3.1 min.", "r²SCAN+rVV10 relaxation, 7 runs (14 atoms): from 13 s (48 k-points, 3 steps) to 1.7 min (120 k-points, spin-polarised, 13 steps) on 16 vCPUs (Intel Xeon), summing to 5.6 min.", "r²SCAN+rVV10 single point with band energies, 2 runs (14 atoms, 5×5×5 k-mesh): 15 s (bands at 36 k-points) and 31 s (bands at 365 k-points) on 16 vCPUs (Intel Xeon).", "Together these used 2.6 vCPU-hours."]}}